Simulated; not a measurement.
{"formula": "TaW7", "space_group": "Im-3m", "property": "surface energy and work function", "of": {"face": "(1 1 0)", "terminations": ["4 W, with TaW3 at 2.25 Å beneath it as cut", "TaW3, with 4 W at 2.25 Å beneath it as cut"]}, "method": {"name": "r²SCAN on a slab", "program": "dft", "known_error": "In our r²SCAN tests, work functions were 0.2 eV too low on average and up to 0.7 (37 faces of 16 crystals), and five elements' mean surface energies within 21% of measurement; compounds' are untested."}, "notes": ["The surface stress is rough: in our test on one face of a metal, it went from 0.8 to 1.9 N/m with the mesh and the thickness.", "The cut breaks 41.9 W–W (2.75 to 3.18 Å) and 14.0 Ta–W (2.75 to 3.18 Å) bonds per nm², for the two new faces together.", "The slab's two sides differ, so its energy and stress are their means, and any pair of numbers is in the order of the terminations.", "The slab is bare and stoichiometric. A learned potential (PET-OMat) chose its cut and starting positions, from which r²SCAN relaxed it, with its middle held. A reconstruction may have been missed, and no other thickness was tried.", "The values leave out spin–orbit coupling."], "structure": {"cell": {"a": 6.361}, "sites": [["Ta", "2a", 0, 0, 0], ["W", "6b", 0, 0.5, 0.5], ["W", "8c", 0.25, 0.25, 0.25]], "relaxed_in": "r²SCAN", "starting_structure": "an ordered model of a disordered alloy, made by putting other elements into a structure from the Materials Project or the Crystallography Open Database and relaxing it with the learned potential PET-OMat", "slab": {"atoms": 24, "thickness_A": 13.5, "surface_cell": {"a": 5.51, "b": 5.51, "gamma": 109.5}}}, "values": {"mean_surface_energy_J_per_m2": 3.47, "work_function_eV": [4.83, 4.81], "mean_tensile_surface_stress_averaged_over_directions_N_per_m": 4.7, "outer_atoms_move_out_from_slab_middle_A": [{"W": -0.06}, {"Ta": 0.02, "W": -0.09}]}, "ground_state": {"method": "r²SCAN", "program": "dft", "energy_above_hull_meV_per_atom": 2, "magnetic_order": "none"}, "run_times": {"this_property": ["The learned potential PET-OMat, first guess at the structure, which DFT may not use (8 atoms): 8 s on 4 vCPUs (Intel Xeon).", "The learned potential PET-OMat, screening and relaxations of candidate slabs, 3 runs (at most 112 atoms): from 29 s (1 face) to 52 s (7 faces) on 16 vCPUs (AMD EPYC), summing to 1.9 min.", "r²SCAN relaxation in a fixed cell, 5 runs (cell with vacuum): from 26 s (24 atoms, 49 k-points, 5 steps) to 1.9 min (32 atoms, 35 k-points, 6 steps) on 16 vCPUs, summing to 4.6 min.", "r²SCAN single point, 6 runs: from 18 s (24 atoms, 100 k-points, cell with vacuum) to 65 s (32 atoms, 81 k-points, cell with vacuum) on 16 vCPUs, summing to 4.8 min.", "r²SCAN single point, 2 runs (8 atoms): 39 s (1,500 k-points) and 61 s (1,701 k-points) on 4 vCPUs (AMD EPYC).", "Together these used 3.1 vCPU-hours.", "These runs were for 5 cuts of its faces together."]}}